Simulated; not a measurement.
{"formula": "Rb2Cd2Te2S", "space_group": "C2/m", "property": "band gap", "method": {"name": "HSE06, without phonons or spin–orbit coupling, but for the values that name the coupling", "program": "dft", "known_error": "In our tests on 150 semiconductors to which it gave 1 to 4 eV, HSE06 missed the measured gap by 0.3 eV on average, and was up to about 1 eV too narrow in ionic ones."}, "notes": ["The change that spin–orbit coupling makes to the gap is from HSE06 made self-consistent with it.", "In our tests on 16 gaps under 4 eV, HSE06 with the coupling was 0.2 eV narrower than measured on average, and it can be 1 eV narrower in an ionic crystal."], "structure": {"cell": {"a": 14.505, "b": 4.582, "c": 8.485, "beta": 121.46}, "sites": [["Rb", "4i", 0.4461, 0, 0.6903], ["Cd", "4i", 0.1898, 0, 0.0766], ["Te", "4i", 0.1851, 0, 0.7252], ["S", "2a", 0, 0, 0]], "relaxed_in": "r²SCAN+rVV10", "starting_structure": "a calculated one from the Alexandria database"}, "values": {"band_gap_eV": 2.44, "gap_type": "direct", "valence_top_at": "Γ", "conduction_bottom_at": "Γ", "least_direct_gap_eV": 2.44, "band_gap_with_spin_orbit_eV": 2.25, "least_direct_gap_with_spin_orbit_eV": 2.25}, "ground_state": {"method": "r²SCAN+rVV10", "program": "dft", "energy_above_hull_meV_per_atom": 3, "band_gap_eV": 2.03, "band_gap_with_spin_orbit_eV": 1.88, "magnetic_order": "none"}, "run_times": {"this_property": ["HSE06 single point with band energies (7 atoms, 45 k-points, bands at 8 k-points): 15 s on 16 vCPUs (AMD EPYC).", "HSE06 single point (7 atoms, 24 k-points): 9 s on 16 vCPUs (AMD EPYC).", "HSE06+SOC single point (7 atoms, 24 k-points): 48 s on 16 vCPUs (AMD EPYC).", "Together these used 19 vCPU-minutes."]}}